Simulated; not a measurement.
{"material": "A free film of antipolar orthorhombic (Pbca) Hf0.5Zr0.5O2 with (100) faces, 4 layers of cations thick, at its crystal's own lattice, bare", "series": ["A free film of Hf0.5Zr0.5O2 with faces that come from the fluorite cube's {100}, 4 layers of cations thick, at its crystal's own lattice, bare. What changes is the phase and its face.", "A free film of antipolar orthorhombic (Pbca) Hf0.5Zr0.5O2 with (100) faces, at its crystal's own lattice, bare. What changes is the thickness.", "A free film of a compound in the phase antipolar orthorhombic (Pbca) with (100) faces, 4 layers of cations thick, at its crystal's own lattice, bare. What changes is the compound."], "method": "Plane-wave PAW DFT in VASP 6.6.1, with static nuclei and a 600 eV cutoff, on a neutral periodic film of Zr4Hf4O16 with 14 Å of vacuum and a dipole correction. It was cut from the crystal's r²SCAN+rVV10 structure (indexed on a cell of 10.023, 5.238 and 5.063 Å at 90.0°, 90.0° and 90.0°), with a face of 5.063 × 5.238 Å at 90.0°. Hf and Zr fill alternate planes, which cross the film. Energies are on a 2×2 k-mesh that is shifted off Γ. Levels are on a 2×2 one with Γ, which can miss a band's edge, and so are HSE06's energies, as differences from r²SCAN+rVV10's. One-shot HSE06 is HSE06's energy and levels on r²SCAN+rVV10's orbitals, without self-consistency. There is no vibrational energy, substrate or electrode. The learned potential PET-MAD, with an electrostatic term of ours, relaxed 162 arrangements of a face on 1 cut between the layers of cations, with the inside held, and then 26 whole films. It also relaxed 23 starts made from the forms that like films take at another thickness or strain, in a smaller cell or in a like compound, or from its own with Hf and Zr exchanged. With steps from PET-MAD, r²SCAN+rVV10 relaxed 3 structures, and this is the lowest that keeps the phase. The others ended +0.13 and -1.25 eV from it. No larger cell was searched, and no other phase unless this film or a like one fell into it. Every atom was free, with no symmetry. The other functionals' values are single points on that structure and on its crystal's. By our own marks, a film keeps its phase if at most a twentieth of its middle layers' bonds break, as few are new, and as vectors they lie within 0.35 Å of the crystal's on average. A bond that moves by over 1.2 Å counts as broken.", "known_errors": ["r²SCAN+rVV10's bare surface energies, as means over Wulff shapes, against 17 measured on oxides, nearly all by calorimetry on powders: 28% off on average (our mark is 25%), and 7 are too large in size; the changes between them are 79% off (mark 50%), and 37 of 49 go the right way. This missed our marks. The measurements disagree too: monoclinic ZrO2 has 3.45 J/m² by its heat of solution (Radha et al., 2009), and 1.93 by that of adsorbing water (Drazin and Castro, 2015).", "r²SCAN+rVV10's shifts of the outer atoms, against 18 from diffraction on TiO2, Al2O3, MgO and ZnO: 64% off on average (our mark is 40%), and 12 are too large in size; 16 of 18 have the right sign. This missed our marks.", "The crystals' ionisation energies in HSE06, one-shot or self-consistent, against 9 from photoemission on oxides and GaN: 7% off on average (our mark is 10%), and 3 are too large in size; the changes between them are 71% off (mark 50%), and 24 of 27 go the right way. This missed our marks.", "A search with twice the effort, from another seed, found a lower form, by over 0.02 J/m², in 0 of 40 bare films that keep their phase. The largest gain was 0.00 J/m², or 0% of their mean surface energy.", "The records give the forms so found, but a film with no such start may have missed as much.", "In PBEsol, Quantum ESPRESSO's energies for each area differ from VASP's by 1.1% on average, in 82 of our bare films.", "On average over the 306 of our bare Hf0.5Zr0.5O2 films that had both, one-shot HSE06 differs from self-consistent HSE06 by 0.2% in the energy for each area, +0.05 eV (+0.6%) in the ionisation energy and +0.13 eV (+2.4%) in the gap."], "doubts": ["Some of these results are doubtful; see the notes after them."], "thickness_at_the_crystal's_density_nm": 1.0, "r²SCAN+rVV10_phase": "Of the 44 bonds that its middle has as cut, it has broken 0, and it has made 0 new. As vectors they lie 0.13 Å from the crystal's. The coordination there is 6.8. So it keeps its phase. It is only metastable, as another film that was found lies 1.25 eV a cell (156 meV per cation) lower in r²SCAN+rVV10, at the same lattice. Of the 44 bonds that that one's middle has as cut, it has broken 13, and it has made 4 new. As vectors they lie 0.83 Å from the crystal's. The coordination there is 6.0. So it has left its phase, as it was cut. Of the compound's crystals that we calculated, each turned and strained to fit, the nearest to its middle is monoclinic (P2₁/c), with the atoms a root-mean-square 0.27 Å off, and the next is non-polar orthorhombic (Pbcn), at 0.29 Å. That is no close fit.", "energies": {"about": "The film's energy over that of its crystal, for the area of its two faces, so it's their mean.", "surface_energy_J_per_m2": {"r²SCAN+rVV10": 2.225, "r²SCAN": 1.979, "PBEsol": 1.823, "LDA": 2.044, "one-shot HSE06": 1.842, "HSE06": 1.836, "spread_as_percent_of_the_main_value": 18}, "the_compound's_usual_phase": "monoclinic (P2₁/c)", "the_film's_energy_over_that_phase's_crystal_meV_per_cation": {"r²SCAN+rVV10": 942.3, "r²SCAN": 859.8, "PBEsol": 795.4, "LDA": 872.9, "one-shot HSE06": 817.0, "HSE06": 815.5}, "its_own_crystal's_part_of_that_meV_per_cation": {"r²SCAN+rVV10": 21.6, "r²SCAN": 40.9, "PBEsol": 40.9, "LDA": 26.8, "one-shot HSE06": 54.8, "HSE06": 55.4}}, "r²SCAN+rVV10_stress": {"about": "The film's stress beyond its crystal's, as the mean of its two faces. It's positive where a face would shrink, and x is along the cell's first axis.", "surface_stress_N_per_m": {"xx": -2.45, "yy": 0.67, "xy": -0.1}}, "levels_eV": {"the_top's_vacuum_over_the_bottom's": {"r²SCAN+rVV10": 0.0, "r²SCAN": 0.0, "PBEsol": 0.0, "LDA": 0.0, "HSE06": 0.0}, "about_the_edges": "Against the vacuum beside each face. The film's own edges are its last filled and first empty levels, wherever in the film they lie. The crystal's edges are those of the bulk, placed by the mean potential at the middle layers' cations, so they leave out surface states and confinement.", "the_film's_own_edges": {"r²SCAN+rVV10": {"top": {"ionisation_energy": 7.42, "electron_affinity": 3.23}, "bottom": {"ionisation_energy": 7.41, "electron_affinity": 3.23}, "gap": 4.18}, "one-shot HSE06": {"top": {"ionisation_energy": 8.16, "electron_affinity": 2.81}, "bottom": {"ionisation_energy": 8.16, "electron_affinity": 2.81}, "gap": 5.35}, "HSE06": {"top": {"ionisation_energy": 8.13, "electron_affinity": 2.89}, "bottom": {"ionisation_energy": 8.13, "electron_affinity": 2.88}, "gap": 5.25}}, "the_crystal's_edges": {"r²SCAN+rVV10": {"top": {"ionisation_energy": 7.83, "electron_affinity": 3.35}, "bottom": {"ionisation_energy": 7.83, "electron_affinity": 3.35}, "gap": 4.48}, "one-shot HSE06": {"top": {"ionisation_energy": 8.59, "electron_affinity": 2.88}, "bottom": {"ionisation_energy": 8.59, "electron_affinity": 2.88}, "gap": 5.71}, "HSE06": {"top": {"ionisation_energy": 8.59, "electron_affinity": 2.97}, "bottom": {"ionisation_energy": 8.59, "electron_affinity": 2.97}, "gap": 5.62}}}, "r²SCAN+rVV10_structure": {"about": "Coordinations are Hoppe's effective ones, with their weighted bond lengths. An anion's charge is Bader's, with its hydrogens'. A face's anions are those down to 1.2 Å under its outer layer of cations.", "space_group_within_0.05_A": "Pc", "its_cut_leaves_two_like_faces": true, "the_crystal": {"coordination": 6.9, "bond_A": 2.141, "bader_charge_e": 2.67, "anions": ["8 O on 3 cations at 2.11 Å, -1.33 e", "8 O on 4 cations at 2.18 Å, -1.34 e"]}, "layers_of_cations_from_the_top": {"coordination": [5.4, 6.8, 6.8, 5.4], "bond_A": [2.08, 2.139, 2.139, 2.08], "bader_charge_e": [2.58, 2.66, 2.66, 2.58]}, "spacings_between_them_A": [2.257, 2.709, 2.257], "their_changes_from_the_crystal's_percent": [-2.4, 0.4, -2.4], "each_face's_anions_and_any_foreign_ones_inside": {"top": ["2 O on 2 cations at 1.98 Å, -1.23 e", "2 O on 4 cations at 2.22 Å, -1.37 e"], "bottom": ["2 O on 2 cations at 1.98 Å, -1.23 e", "2 O on 4 cations at 2.22 Å, -1.37 e"]}, "cell_A": [[5.063, 0.0, 0.0], [0.0, 5.238, 0.0], [0.0, 0.0, 23.2]], "fractional_positions": {"O": "0.4082 0.1613 0.6985; 0.9098 0.3532 0.6981; 0.4931 0.7307 0.6206; 0.9968 0.7693 0.6203; 0.0078 0.2453 0.5941; 0.5054 0.2535 0.5940; 0.6272 0.8790 0.5183; 0.1310 0.6262 0.5175; 0.1310 0.1262 0.4825; 0.6272 0.3789 0.4816; 0.5054 0.7534 0.4059; 0.0077 0.7452 0.4059; 0.9968 0.2693 0.3796; 0.4931 0.2306 0.3794; 0.9097 0.8532 0.3019; 0.4081 0.6611 0.3015", "Zr": "0.7368 0.0688 0.6577; 0.7517 0.5463 0.5582; 0.7517 0.0462 0.4418; 0.7368 0.5687 0.3423", "Hf": "0.2357 0.4380 0.6537; 0.2532 0.9550 0.5585; 0.2532 0.4549 0.4415; 0.2356 0.9380 0.3463"}}, "notes_on_the_results": {"doubts": ["Any faces with which it leaves its phase are passed over, so its faces needn't be those that it has at other thicknesses.", "No barrier towards the lower film was calculated, so this one may only rest on a shoulder on the way there."]}, "run_times": ["a crystal's r²SCAN+rVV10 relaxation in VASP, with steps from PET-MAD, 5 runs (12 to 24 atoms): 246 to 776 s each on 16 vCPUs (AMD EPYC, Intel Xeon).", "a search of the faces with the learned potential PET-MAD, 2 runs (24 atoms): 108 to 242 s each on 16 vCPUs (Intel Xeon).", "a film's r²SCAN+rVV10 relaxation in VASP, with steps from PET-MAD, 3 runs (24 atoms): 204 to 408 s each on 16 vCPUs (AMD EPYC, Intel Xeon).", "relaxations with the learned potential PET-MAD, 4 runs (24 atoms): 34 to 53 s each on 8 vCPUs (AMD EPYC, Intel Xeon).", "a film's single points in VASP, in r²SCAN+rVV10, r²SCAN, PBEsol and the LDA, with Bader's charges by critic2 (24 atoms): 385 s on 16 vCPUs (AMD EPYC).", "a film's one-shot HSE06 single point in VASP, after one in r²SCAN+rVV10 (24 atoms): 192 s on 16 vCPUs (AMD EPYC).", "a film's HSE06 single point in VASP, after one in r²SCAN+rVV10 (24 atoms): 1,505 s on 16 vCPUs (AMD EPYC).", "a crystal's single points in VASP, in r²SCAN+rVV10, r²SCAN, PBEsol and the LDA, with Bader's charges by critic2 (24 atoms): 262 s on 8 vCPUs (Intel Xeon).", "a crystal's one-shot HSE06 single point in VASP, after one in r²SCAN+rVV10, 2 runs (24 atoms): 183 to 281 s each on 16 vCPUs (AMD EPYC, Intel Xeon).", "a crystal's HSE06 single point in VASP, after one in r²SCAN+rVV10, 3 runs (12 to 24 atoms): 929 to 4,930 s each on 32 vCPUs (AMD EPYC).", "a crystal's single points in VASP, in r²SCAN+rVV10, r²SCAN, PBEsol and the LDA, with Bader's charges by critic2, 2 runs (12 to 24 atoms): 322 to 505 s each on 16 vCPUs (AMD EPYC).", "a crystal's one-shot HSE06 single point in VASP, after one in r²SCAN+rVV10 (12 atoms): 210 s on 8 vCPUs (AMD EPYC)."]}